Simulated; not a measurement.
{"material": "Ce(001) on Al-ended Ti₂AlN(0001) (211 MAX structure)", "family": "metal films on ceramics with which they would react", "design": {"metal": "Ce(001)", "substrate": "Ti2AlN(0001):Al"}, "method": "The DFT code. r²SCAN+rVV10 with PAW at 450 eV, with spin where the film is Fe, Co, Ni or Cr. A film of four planes (six for Ga, Sb and Bi) is strained to share a cell with the ceramic's slab, usually of up to 140 atoms. PET-MAD picks the best of 16 placings, and DFT relaxes the ceramic's upper half and the film's two nearest planes, with the rest of the film rigid. Barriers use the bulk's HSE06 band edges. Each material's crystal, surface energy and band edges were calculated once beforehand, and aren't among a design's timed runs.", "check_against_measurements": {"summary": "This method failed its check. On 45 pairs that would react, changes in the work of adhesion were 1.3 J/m² from those of liquid drops, mostly read at second hand, where 0.45 was allowed and predicting none gives 0.94. Under half of the large changes had the right sign. The drops' works were divided by 0.78, for temperature. A real drop lies on the products of its reaction, while this film lies on the unreacted crystal. The angle was not scored, and the height and any barrier are unchecked.", "properties": {}}, "no_result": "A structure did not settle.", "run_times": ["search of a film's placings with PET-MAD (160 atoms): 141 s on 16 vCPUs (AMD EPYC).", "r²SCAN+rVV10 relaxation of a slab, 8 runs (40 to 160 atoms): 4,137 to 9,847 s each on 16 vCPUs (Intel Xeon).", "r²SCAN+rVV10 relaxation of a slab (120 atoms): 99 s on 16 vCPUs (Intel Xeon)."]}